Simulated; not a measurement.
{"material": "amorphous Ta₅₈Bi₁₉Ti₁₆Hf₇ oxide", "nominal_atomic_percent": {"Bi": 5.95, "Hf": 2.19, "O": 68.7, "Ta": 18.15, "Ti": 5.01}, "how_its_cells_were_made": "The learned potential PET-MAD-S 1.6 cooled 6 melts of about 100 atoms (starting temperature 4000 to 4400 K) at 88 to 96 K/ps, with its pressure corrected to DFT's, to 45% of their starting temperature, and then to 300 K in a few ps. VASP, in r²SCAN+rVV10 without spin, then relaxed each glass's atoms and volume at 0 K. Springs kept the hot anions from pairing. So fast a quench leaves more disorder than a real glass has, and the composition may really crystallise or unmix.", "cell": "Number 4 of 6. One cell's values scatter about the glass's.", "atoms_in_the_cell": {"Bi": 6, "Hf": 2, "O": 68, "Ta": 18, "Ti": 5}, "structure": {"method": "A learned potential's quench, last relaxed in r²SCAN+rVV10 by our DFT code.", "cubic_cell_side_angstrom": 11.131, "positions_angstrom": {"Bi": [[2.94, 2.71, 5.38], [6.76, 10.32, 1.52], [2.49, 6.05, 6.93], [6.29, 2.03, 7.18], [0.23, 7.16, 1.48], [3.2, 10.1, 7.3]], "Hf": [[3.96, 10.77, 4.26], [5.22, 2.5, 2.13]], "O": [[4.02, 0.81, 5.98], [9.73, 5.0, 9.62], [3.77, 8.16, 8.3], [9.03, 7.92, 1.19], [10.79, 7.74, 10.56], [9.69, 5.42, 1.95], [5.35, 6.49, 9.74], [7.39, 3.68, 8.06], [7.27, 1.28, 5.39], [2.98, 0.37, 10.68], [1.16, 10.33, 9.09], [7.1, 8.58, 10.45], [6.88, 1.27, 2.55], [6.69, 0.45, 10.55], [9.24, 2.44, 3.29], [4.56, 2.41, 9.43], [3.79, 1.44, 3.38], [9.6, 8.72, 6.41], [7.38, 5.09, 3.33], [3.44, 4.57, 10.66], [11.06, 9.27, 3.88], [3.03, 2.65, 1.38], [8.31, 10.23, 3.22], [6.7, 7.8, 2.73], [0.75, 5.62, 0.03], [5.53, 6.35, 4.74], [8.53, 2.41, 10.34], [7.9, 0.81, 8.11], [1.41, 3.05, 10.31], [9.8, 0.15, 4.88], [3.77, 4.43, 7.61], [2.25, 1.85, 8.37], [10.09, 3.0, 7.54], [7.45, 6.21, 6.65], [7.11, 5.9, 0.62], [5.93, 3.6, 5.61], [0.42, 3.35, 1.75], [9.12, 7.33, 3.78], [9.46, 9.91, 9.0], [1.42, 4.12, 6.52], [1.27, 0.53, 3.01], [4.83, 10.57, 8.82], [3.25, 10.15, 2.21], [2.32, 5.37, 2.22], [2.16, 8.01, 0.85], [8.87, 10.43, 0.2], [8.77, 4.21, 5.49], [1.14, 1.64, 5.38], [10.47, 1.13, 9.44], [3.94, 7.82, 3.35], [7.36, 8.62, 5.38], [4.71, 4.13, 3.22], [9.0, 7.42, 8.84], [10.51, 5.79, 7.21], [2.88, 5.53, 4.84], [4.77, 0.77, 1.06], [5.7, 3.64, 0.63], [0.63, 7.77, 8.12], [0.9, 0.78, 0.57], [11.11, 4.44, 4.32], [4.68, 9.05, 0.02], [0.5, 10.36, 6.61], [4.63, 9.22, 5.7], [4.54, 6.43, 1.38], [1.56, 5.26, 8.82], [2.27, 10.03, 4.93], [6.55, 8.61, 7.98], [5.63, 10.0, 3.47]], "Ta": [[8.93, 8.65, 10.52], [9.32, 9.01, 4.45], [2.54, 0.74, 1.57], [0.65, 11.06, 4.73], [2.93, 3.56, 9.06], [5.26, 8.31, 9.43], [7.99, 6.49, 2.14], [1.84, 4.16, 0.79], [8.59, 0.6, 9.79], [10.64, 4.24, 6.25], [11.09, 6.25, 9.25], [5.74, 8.27, 4.43], [8.05, 7.84, 7.23], [1.13, 0.98, 9.8], [7.07, 4.95, 5.21], [4.82, 0.73, 10.19], [3.87, 5.8, 3.33], [8.3, 0.98, 3.94]], "Ti": [[10.26, 3.92, 2.86], [11.03, 9.44, 7.99], [8.93, 3.5, 8.91], [3.68, 8.42, 1.48], [5.35, 5.39, 0.15]]}}, "density": {"method": "The volume that VASP's r²SCAN+rVV10 gave after the learned potential's quench.", "known_error": "It was 4% from the measured density (root mean square) in 45 oxide glasses and dense films.", "g_per_cm3": 7.46}, "thermal_conductivity": {"method": "Calculated by the harmonic theory of Allen and Feldman, in r²SCAN+rVV10 without spin, by our plane-wave PAW DFT code. That relaxed the cell's atoms again at its volume, to 0.003 eV/Å, and found its force constants by perturbation theory, at 500 eV and Γ. They were interpolated to 4×4×4 wavevectors, with the long-ranged forces of the Born charges. A mode's diffusivity sums its couplings to the others by the heat flux, and we gave that sum's delta function a Gaussian's standard deviation of 1.1 meV, which is four spacings of the lower half of the modes. The modes have Bose–Einstein statistics, and the structure is frozen at every temperature. Anharmonicity, the long free paths of sound waves, any electrons' heat and a film's interfaces are left out.", "known_error": "It usually reads low, and it failed its check on films. For about 55 bulk oxide glasses at room temperature, it gave a median 0.8 of the measured value, and 0.65 to 1.1 for eight in ten. About a quarter of those were measured as diffusivities, which we multiplied by our own heat capacities. For 19 oxide and nitride films the median was 0.8 too, but that range was 0.5 to 1.6, and it predicted the changes between one laboratory's films no better than assuming none. In–Zn and In–Ga–Zn oxides read 0.45 to 0.75, and no oxide of Hf or Zr could be checked. Other temperatures are nearly unchecked, and the cold values can be much lower still, as Si₃N₄'s was at 100 K.", "at_300_k_w_per_m_k": 0.64, "along_x_y_and_z_at_300_k_w_per_m_k": [0.627, 0.626, 0.666], "by_temperature_w_per_m_k": {"100 K": 0.321, "150 K": 0.441, "200 K": 0.528, "250 K": 0.592, "300 K": 0.64, "400 K": 0.702, "500 K": 0.738, "600 K": 0.76}}, "dielectric_response": {"method": "Perturbation theory in r²SCAN+rVV10 by our DFT code, on a shifted 2×2×2 mesh, with the ions' part from the harmonic modes at Γ. One soft mode can dominate that part in a cell.", "known_error": "These weren't themselves checked against measurements. In 356 oxide cells both constants were a median 2% above those of a method in VASP, whose static constant erred by about 25% against measured oxides. That one was 1.6 to 1.8 times too high for five of nine films with much La or Zr, and only 0.4 to 0.6 of the four highest measured constants, those of Nb₂O₅, SrTa₂O₆, LaLuO₃ and a bismuth borate.", "electronic_dielectric_constant": 4.61, "static_dielectric_constant": 25.5, "mean_born_charges_e": {"Bi": 4.69, "Hf": 5.13, "O": -2.57, "Ta": 6.2, "Ti": 4.89}}, "run_times": ["r²SCAN+rVV10 relaxation, perturbation theory with a field and Allen–Feldman sums in our DFT code (99 atoms): 439 s on 16 vCPUs (AMD EPYC)."]}